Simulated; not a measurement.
{"what": "The least recoil energy that knocks C off a surface, as in sputtering and in the ion step of plasma atomic layer etching", "surface": "bare TiC(100)", "kick": "It's given to the C atom, along the outward normal.", "series": "Other records change the material, its ending, the modifier, its coverage, the kicked atoms or the angle.", "method": "Born–Oppenheimer molecular dynamics in plane-wave PAW DFT, with r²SCAN in VASP, a cutoff of 400 eV and no dipole correction. It has a shifted 2×2 mesh, Gaussian smearing of 0.2 eV, whose free energy it follows, and the PAW files C and Ti_pv.", "search": "The kicked atoms are given one common velocity, and the rest start still, at 0 K. Velocity Verlet moves them on VASP's forces, with no thermostat and a time step that keeps each move under about 0.1 Å. As bonds stretch, the electrons are solved again from spin-polarised starts, and a lower state is taken. A trial near the threshold then goes back to about where that state became the lower. The energy that it still gains is added to the outward motion of the kicked atoms and their ligands. A trial ends once the leading atom has turned back, or has come clear, with whatever it carries, by 2.5 Å more than the covalent radii's sum and at least 4 Å, or by 0.8 Å less once it's over the whole slab and pulled by under 0.2 eV/Å. One that does neither in 1.6 ps or 700 steps, or that nears the slab's next image, counts as not leaving. One that is clear counts as leaving if it has energy to spare. That is its kinetic energy along the normal, less the binding that remains and the numerical drift of the total energy, of which a hot molecule, or one with atoms that weren't kicked, is charged only its rise's share. The binding comes from the slab and the fragment calculated apart, each neutral and as it stands. Kicks are tried until one that takes it off and one that doesn't lie within 6%. That assumes that a stronger kick never does less, which can fail where the atom runs into others or can take them with it. Where that seemed likely, a weaker kick was tried too.", "limits": "This is one site and one direction, and counts only the first flight. What leaves is taken to be neutral, and the electrons stay in their lowest state that was found. Their total spin is free to change, which a real flight may be too quick for, and would then cost more. There are no vibrations, which would spread the threshold, and no spin–orbit coupling, which would lower it for a heavy open-shell atom. It isn't the ion energy at which sputtering begins, since an ion passes on only part of its energy, and that has to be turned outwards.", "check_against_measurements": "Three thresholds in r²SCAN were checked against electron-beam damage. A threshold's largest part is the energy to free an atom, which was checked by 24 elements' cohesive energies, without zero-point or spin–orbit terms. In r²SCAN those are a mean of 0.36 eV (6%) off, and the differences between elements 0.51 eV (25%), of which 94% have the right sign. The three thresholds meet the marks that were set beforehand, and those differences miss theirs, of 20%. Neither check has a surface of this sort, so it's unchecked.", "slab": "Ti₃₂C₃₂, over 75 Å². The slab was cut from the bulk crystal, with 4 atomic layers. The lowest 2 are held at the bulk's places. Its lattice is r²SCAN+rVV10's, from our DFT code. Its free atoms were relaxed in r²SCAN in VASP, to a largest force of 0.01 eV/Å.", "threshold_in_r²SCAN": {"eV": 9.33, "between_eV": [9.215, 9.722], "found": "where the spare energy vanishes, by interpolation", "the_C_leaves_just_above_it_as": "C", "ratio_to_the_frozen_removal_energy": 1.04}, "the_kicked_atoms": {"about": "In r²SCAN, before the kick. Bonds are judged by distance, up to 1.25 times the covalent radii's sum, but none is counted between a compound's cations, and only one for an H on a non-metal. Bader's charges scatter by about 0.1 e between like atoms.", "kicked_mass_Da": 12.0, "depth_of_the_C_under_the_highest_atom_Å": 0.0, "bonds_to_the_rest_Å": {"C–Ti": [2.16, 2.16, 2.16, 2.16, 2.2]}, "Bader_charges_e": {"the_kicked_C": -1.69, "mean_of_the_atoms_that_hold_it": {"Ti": 1.72}}}, "frozen_removal_energy": {"about": "The energy to take the kicked atoms far away with every atom frozen, theirs and the slab's, as single points on the r²SCAN structure. The slab and the free atoms are each neutral, and each the lowest that a few starting spins led to. The other methods start from r²SCAN's electronic states, and only rVV10 has long-range dispersion. Nothing relaxes, so it's more than a desorption energy.", "eV": {"r²SCAN": 9.01, "r²SCAN+rVV10": 9.14, "PBEsol": 9.55, "RPBE": 8.42}, "the_methods": "agree that it costs energy", "spread_eV": 1.13, "spread_%_of_r²SCAN's": 12.6, "moments_in_r²SCAN_μB": {"free C": 2, "the slab that is left": 0.02}}, "trials_in_r²SCAN": [{"kick_eV": 9.215, "outcome": "C comes clear, but would fall back", "after_fs": 98, "steps_calculated": 58, "highest_rise_Å": 4.3, "kinetic_energy_along_the_normal_eV": 0.12, "binding_that_remains_eV": 0.22, "spare_eV": -0.11, "gained_by_changes_of_spin_state_eV": 0.03, "drift_of_the_total_energy_%_of_the_kick": 0.1}, {"kick_eV": 9.722, "outcome": "C leaves", "after_fs": 72, "steps_calculated": 51, "highest_rise_Å": 4.33, "kinetic_energy_along_the_normal_eV": 0.62, "binding_that_remains_eV": 0.25, "spare_eV": 0.36, "gained_by_changes_of_spin_state_eV": 0.03, "drift_of_the_total_energy_%_of_the_kick": 0.1}, {"kick_eV": 12.91, "outcome": "C leaves", "after_fs": 44, "steps_calculated": 51, "highest_rise_Å": 4.38, "kinetic_energy_along_the_normal_eV": 3.86, "binding_that_remains_eV": 0.23, "spare_eV": 3.62, "gained_by_changes_of_spin_state_eV": 0.03, "drift_of_the_total_energy_%_of_the_kick": 0.1}], "the_slowest_flight_that_left": {"about": "In r²SCAN, after the kick of 9.722 eV. The rise, the kinetic energy and the pull are along the normal, for the centre of mass of the kicked atoms with any ligands that hung on them, less any that have broken away. Their moment is that within the PAW spheres, which hold only part of it.", "columns": ["fs", "rise_Å", "kinetic_energy_eV", "the_cell's_potential_energy_eV", "pull_back_eV_per_Å", "moment_μB"], "rows": [[4.38, 0.54, 8.79, 0.94, 3.14, 0.0], [9.17, 1.07, 6.58, 3.1, 4.91, 0.0], [13.88, 1.51, 4.57, 5.0, 3.55, 0.77], [20.71, 2.04, 3.14, 6.26, 2.21, 1.0], [28.97, 2.58, 2.1, 7.13, 1.73, 1.05], [37.34, 3.02, 1.44, 7.69, 1.27, 1.06], [49.72, 3.55, 0.93, 8.28, 0.63, 1.06], [64.64, 4.08, 0.69, 8.81, 0.29, 1.06]], "hardest_pull_eV_per_Å": 5.05, "at_a_rise_of_Å": 1.25, "as_C_comes_clear": {"angle_from_the_normal_deg": 0, "kinetic_energy_of_its_sideways_motion_eV": 0.0, "kinetic_energy_of_the_slab_eV": 0.22, "largest_move_of_an_atom_of_the_slab_Å": 0.27}}, "least_energy_of_a_particle_that_could_give_the_kick": {"about": "By the kinematics of one elastic head-on collision, from the r²SCAN threshold. They hold only for one direct hit from behind the atom, as by an electron that has crossed a thin foil, and aren't thresholds for a plasma's ions.", "an_ion_eV": {"He": 12.4, "Ne": 9.97, "Ar": 13.1, "Kr": 21.3, "Xe": 30.4}, "an_electron_keV": 48.8}, "tests_of_the_method": {"The frozen removal energy in r²SCAN on a shifted 4×4 mesh": {"eV": 9.08, "difference_eV": 0.07, "difference_%": 0.8}}, "structure": {"about": "In Å, with atoms counted from 0.", "cell": [[8.641, 0.0, 0.0], [0.0, 8.641, 0.0], [0.0, 0.0, 20.5]], "symbols": ["Ti", "Ti", "Ti", "Ti", "Ti", "Ti", "Ti", "Ti", "C", "C", "C", "C", "C", "C", "C", "C", "Ti", "Ti", "Ti", "Ti", "Ti", "Ti", "Ti", "Ti", "C", "C", "C", "C", "C", "C", "C", "C", "Ti", "Ti", "Ti", "Ti", "Ti", "Ti", "Ti", "Ti", "C", "C", "C", "C", "C", "C", "C", "C", "Ti", "Ti", "Ti", "Ti", "Ti", "Ti", "Ti", "Ti", "C", "C", "C", "C", "C", "C", "C", "C"], "positions": [[2.16, 4.321, 2.0], [4.321, 6.481, 2.0], [2.16, 0.0, 2.0], [4.321, 2.16, 2.0], [6.481, 4.321, 2.0], [0.0, 6.481, 2.0], [6.481, 0.0, 2.0], [0.0, 2.16, 2.0], [4.321, 4.321, 2.0], [6.481, 6.481, 2.0], [4.321, 0.0, 2.0], [6.481, 2.16, 2.0], [0.0, 4.321, 2.0], [2.16, 6.481, 2.0], [0.0, 0.0, 2.0], [2.16, 2.16, 2.0], [4.321, 4.321, 4.16], [6.481, 6.481, 4.16], [4.321, 0.0, 4.16], [6.481, 2.16, 4.16], [0.0, 4.321, 4.16], [2.16, 6.481, 4.16], [0.0, 0.0, 4.16], [2.16, 2.16, 4.16], [6.481, 4.321, 4.16], [0.0, 6.481, 4.16], [6.481, 0.0, 4.16], [0.0, 2.16, 4.16], [2.16, 4.321, 4.16], [4.321, 6.481, 4.16], [2.16, 0.0, 4.16], [4.321, 2.16, 4.16], [6.481, 4.321, 6.308], [0.0, 6.481, 6.308], [6.481, 0.0, 6.308], [0.0, 2.16, 6.308], [2.16, 4.321, 6.308], [4.321, 6.481, 6.308], [2.16, 0.0, 6.308], [4.321, 2.16, 6.308], [0.0, 4.321, 6.323], [2.16, 6.481, 6.324], [0.0, 0.0, 6.324], [2.16, 2.16, 6.324], [4.321, 4.321, 6.323], [6.481, 6.481, 6.324], [4.321, 0.0, 6.324], [6.481, 2.16, 6.324], [0.0, 4.321, 8.407], [2.16, 6.481, 8.408], [0.0, 0.0, 8.407], [2.16, 2.16, 8.408], [4.321, 4.321, 8.407], [6.481, 6.481, 8.408], [4.321, 0.0, 8.407], [6.481, 2.16, 8.408], [2.16, 4.321, 8.505], [4.321, 6.481, 8.505], [2.16, 0.0, 8.505], [4.321, 2.16, 8.505], [6.481, 4.321, 8.505], [0.0, 6.481, 8.505], [6.481, 0.0, 8.505], [0.0, 2.16, 8.505]], "held_atoms": [0, 1, 2, 3, 4, 5, 6, 7, 8, 9, 10, 11, 12, 13, 14, 15, 16, 17, 18, 19, 20, 21, 22, 23, 24, 25, 26, 27, 28, 29, 30, 31], "kicked_atoms": [56], "direction_of_the_kick": [0, 0, 1], "moves_of_over_0.2_Å_by_the_end_of_the_trial_at_9.722_eV": {"Ti 48": [-0.23, 0.0, 0.14], "Ti 49": [0.0, 0.23, 0.14], "Ti 51": [0.0, -0.23, 0.14], "Ti 52": [0.23, 0.0, 0.14], "C 56": [0.0, 0.0, 4.33]}}, "run_times": ["r²SCAN relaxation in VASP (64 atoms): 811 s on 32 vCPUs (AMD EPYC).", "single point in VASP (r²SCAN), 7 runs (63 to 64 atoms): 168 to 723 s each on 32 vCPUs (AMD EPYC, Intel Xeon).", "single points of a free atom or molecule in VASP, in several spin states (r²SCAN) (1 atoms): 94 s on 16 vCPUs (AMD EPYC).", "a leg of a r²SCAN trajectory in VASP, 6 runs (64 atoms): 644 to 4,714 s each on 32 vCPUs (AMD EPYC, Intel Xeon).", "single points in VASP (r²SCAN, r²SCAN+rVV10, PBEsol, RPBE), 2 runs (63 to 64 atoms): 201 to 288 s each on 32 vCPUs (Intel Xeon).", "single points of a free atom or molecule in VASP, in several spin states (r²SCAN, r²SCAN+rVV10, PBEsol, RPBE) (1 atoms): 43 s on 16 vCPUs (AMD EPYC).", "r²SCAN single point in VASP, with Bader's charges by critic2 (64 atoms): 201 s on 32 vCPUs (Intel Xeon)."]}